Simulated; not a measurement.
{"formula": "Tl2SeS", "space_group": "Fmmm", "property": "relaxed structure and formation energy", "method": {"name": "r²SCAN+rVV10", "program": "our DFT code"}, "notes": ["A learned potential took the relaxation's first steps, and DFT finished it. No distortion of lower symmetry was looked for, except any that an order of spins or orbitals brings, so the crystal may be unstable against one.", "The values with spin–orbit coupling rest on a further run, with no atom moved. All the others leave it out. In our tests on six compounds, our DFT code and VASP differed by 0.01 eV per atom on average in the coupling's effect on the formation energy.", "The hull is built from a list of measured and predicted phases of these elements, in the same method. Most of those were relaxed by a learned potential and then loosely by DFT, which in a few left the potential's cell as it was.", "Without spin–orbit coupling, which lowers free atoms of Tl, Pb, Bi and Po, the cohesive energy is too high.", "A label such as Tl1 counts that element's sites, in the structure's order.", "The formation energy is relative to hcp Tl, trigonal Se and orthorhombic S₈.", "Our list of phases has no other structure of this formula, so none was compared.", "The relaxed crystal is itself among the listed phases, one from the Materials Project."], "caution": "Some of these results are doubtful; see the notes after them.", "structure": {"cell": {"a": 6.95, "b": 11.234, "c": 11.111}, "sites": [["Tl", "8f", 0.25, 0.25, 0.25], ["Tl", "8g", 0.2453, 0, 0], ["Se", "8i", 0, 0, 0.3185], ["S", "8h", 0, 0.1724, 0]], "relaxed_in": "r²SCAN+rVV10", "before_relaxation": {"source": "a calculated one from the Materials Project", "space_group": "Fmmm", "cell": {"a": 7.082, "b": 11.458, "c": 11.493}, "sites": [["Tl", "8f", 0.25, 0.25, 0.25], ["Tl", "8g", 0.2444, 0, 0], ["Se", "8i", 0, 0, 0.3229], ["S", "8h", 0, 0.1694, 0]]}}, "values": {"formation_energy_eV_per_atom": -0.346, "energy_above_hull_meV_per_atom": 4, "cohesive_energy_eV_per_atom": 2.97, "band_gap_eV": 0.3, "gap_is_direct": false, "least_direct_gap_eV": 0.98, "density_g_per_cm3": 7.96, "volume_Å3_per_atom": 27.11, "magnetic_order": "none", "formation_energy_with_spin_orbit_eV_per_atom": -0.302, "band_gap_with_spin_orbit_eV": 0.28, "least_direct_gap_with_spin_orbit_eV": 0.81, "dimensions_of_bonding": 3, "is_polar": false, "nearest_neighbours_Å": {"Tl–S": 2.58, "Tl–Se": 2.68}, "neighbours": {"Tl1": "4 Se at 3.39 Å, 4 S at 3.39 Å and 2 Tl at 3.48 Å", "Tl2": "2 S at 2.58 Å and 2 Se at 2.68 Å [TlS₂Se₂ tetrahedron, angles 97 to 116°]", "Se": "6 Tl (2 at 2.68 and 4 at 3.39 Å, the nearest two 83° apart)", "S": "6 Tl (2 at 2.58 and 4 at 3.39 Å, the nearest two 83° apart)"}, "shortest_distances_of_other_pairs_Å": {"Tl–Tl": 3.41}, "lowest_mixture_of_other_formulas": [{"formula": "TlS", "space_group": "I4/mcm", "share_of_atoms": 0.5, "formation_energy_eV_per_atom": -0.329, "structure_is_from": "the Materials Project"}, {"formula": "TlSe", "space_group": "I4/mcm", "share_of_atoms": 0.5, "formation_energy_eV_per_atom": -0.371, "structure_is_from": "the Materials Project"}], "energy_above_that_mixture_meV_per_atom": 4}, "notes_on_the_results": {"notes": ["With a gap as narrow as this crystal's, r²SCAN+rVV10 can put the wrong valley lowest, as it does in Ge.", "Through its 4 Se and 4 S, Tl1 shares faces with 2 Tl, edges with 8 Tl, and corners with 16 Tl. Through its 2 Se and 2 S, Tl2 shares edges with 6 Tl, and corners with 8 Tl (Tl–S/Se–Tl 120 to 122°).", "No moments survive from a start with parallel spins.", "The band gap is indirect, from the zone-boundary point k = (0, 1, 1) to a point near k = (0.26, 0, 1). The least direct gap lies at a point near k = (0.85, 0, 0). Here k is in the reciprocal axes of the conventional cell.", "In r²SCAN+rVV10, a gap as narrow as this crystal's is often half the real one, or less."], "on_the_method": {"known_error": "On compounds with a large volume per atom in our tests, it missed measured formation enthalpies by 0.06 eV per atom and volumes by 1.7% on average. Its competing phases and elements may have used any of our builds. Put on one zero, their energies agreed within 0.13 meV per atom in nine of ten, but about one magnetic run in fifty ended in another state."}}, "run_times": {"relaxation_and_ground_state": ["The learned potential PET-MAD, first guess at the structure, which DFT may not use (8 atoms): 11 s on 4 vCPUs (Intel Xeon).", "Our DFT code, r²SCAN+rVV10 single point (8 atoms, 45 k-points, spin-polarised): 6 s on 4 vCPUs (Intel Xeon 6975P-C).", "Our DFT code, r²SCAN+rVV10 relaxation, 2 runs (8 atoms): 17 s (105 k-points, 7 steps) and 20 s (6×6×6 k-mesh, 5 steps) on 4 vCPUs (Intel Xeon Platinum 8488C).", "Our DFT code, r²SCAN+rVV10 single point with band energies, 4 runs (8 atoms, 96 k-points): from 5 s (bands at 17 k-points) to 33 s (bands at 96 k-points) on 4 vCPUs, summing to 55 s.", "Our DFT code, r²SCAN+rVV10 single point (8 atoms, 4×4×4 k-mesh): 9 s on 4 vCPUs (Intel Xeon Platinum 8223CL).", "Our DFT code, r²SCAN+rVV10+SOC single point with band energies (8 atoms, 4×4×4 k-mesh, bands at 13 k-points): 50 s on 4 vCPUs (Intel Xeon Platinum 8488C).", "Together these used 11 vCPU-minutes."]}}